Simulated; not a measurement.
{"formula": "Zr4Fe3Ru", "space_group": "P4/mmm", "property": "magnetic moments under pressure", "method": {"name": "r²SCAN, from cells of slightly less and more volume with the shape and atoms relaxed, at 0 K", "program": "dft", "known_error": "In our tests of r²SCAN on three strongly magnetic metals, the net moment's fall with pressure was within 12% of the measured one in two of them, but three times too small in YFe₂, and in 29 crystals whose d ln m/d ln V was 1 or more, another meta-GGA found no magnetic order in half, and typically differed by a factor of two in the rest."}, "notes": ["The remaining notes are on the crystal's structure and ground state.", "r²SCAN puts the magnetic metals Cr, Fe and Co too low in energy beside many of their compounds, so one that has been made can seem unstable, most of all where that element is among its competing phases.", "r²SCAN can give a metal moments that are too large, or that the real one lacks, and can choose the wrong order."], "structure": {"cell": {"a": 3.22, "c": 12.712}, "sites": [["Zr", "2g", 0, 0, 0.1236], ["Zr", "2g", 0, 0, 0.3705], ["Fe", "1c", 0.5, 0.5, 0], ["Fe", "2h", 0.5, 0.5, 0.2479], ["Ru", "1d", 0.5, 0.5, 0.5]], "relaxed_in": "r²SCAN", "starting_structure": "a calculated one from the Alexandria database"}, "values": {"log_moment_slope_with_log_volume": 3.09, "hydrostatic_bulk_modulus_GPa": 142}, "ground_state": {"method": "r²SCAN", "program": "dft", "energy_above_hull_meV_per_atom": 88, "magnetic_order": "antiferromagnetic"}, "notes_on_the_results": {"notes": ["With 2% less and more volume (steps of 0.02 in ln V), and the shape and atoms relaxed, in the same magnetic order, the pressure changes by +3.01 and −2.68 GPa, which is a bulk modulus of 142 GPa. Each 1% of volume changes a by 0.32% and c by 0.36%.", "The integral of the spin density's size, which is 0.76 μB per atom, changes by −5.76% when squeezed and by +6.60% when stretched, so d ln m/d ln V is 3.09."]}, "run_times": {"this_property": ["r²SCAN relaxation in a fixed cell, 5 runs (16 atoms, 324 k-points, spin-polarised): from 35 s (2 steps) to 2.1 min (3 steps) on 16 vCPUs (Intel Xeon), summing to 7.0 min."]}}